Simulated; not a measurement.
{"formula": "Na2GeTeS4", "space_group": "I-4", "property": "effective masses", "method": {"name": "r²SCAN without spin–orbit coupling or phonons, as the bare bands' conductivity masses, averaged over each edge's carriers at 300 K", "program": "The DFT code and BoltzTraP2 26.3.1", "known_error": "We have no test on bands as narrow as its holes', whose masses depend strongly on the functional, and whose real carriers often hop as small polarons, while in our tests the electrons' masses of 12 semiconductors were 8% off HSE06's."}, "notes": ["A carrier's mass is the harmonic mean over directions.", "The distance to the next band is the least at one k-point, among the states within 0.1 eV of the edge.", "Spin–orbit coupling on its heavy atoms can change the masses markedly.", "Coordinates of k are in the reciprocal axes of the conventional cell.", "The remaining notes are on the crystal's structure and ground state.", "The gap in r²SCAN is typically 20 to 30% too narrow, by our tests."], "structure": {"cell": {"a": 7.387, "c": 6.871}, "sites": [["Na", "2a", 0, 0, 0], ["Na", "2c", 0, 0.5, 0.25], ["Ge", "2b", 0, 0, 0.5], ["Te", "2d", 0, 0.5, 0.75], ["S", "8g", 0.1663, 0.1754, 0.6965]], "relaxed_in": "r²SCAN", "starting_structure": "a calculated one from the Alexandria database"}, "values": {"electron_mass_mₑ": 1.3, "electron_masses_by_direction_mₑ": {"in the ab plane": 0.96, "along c": 4.5}, "electron_density_of_states_mass_mₑ": 3.9, "effective_density_of_conduction_states_at_300_K_per_cm3": 2e+20, "conduction_bottom_at": "zone-boundary point k = (0.5, 0.5, 0.5)", "distance_to_the_next_conduction_band_eV": 0.19, "hole_mass_mₑ": 4.0, "hole_masses_by_direction_mₑ": {"in the ab plane": 3.3, "along c": 6.9}, "hole_density_of_states_mass_mₑ": 6.2, "effective_density_of_valence_states_at_300_K_per_cm3": 3.8e+20, "valence_top_at": "zone-boundary point k = (0.5, 0.5, 0)", "distance_to_the_next_valence_band_eV": 0.53}, "ground_state": {"method": "r²SCAN", "program": "dft", "energy_above_hull_meV_per_atom": 65, "magnetic_order": "none"}, "run_times": {"this_property": ["r²SCAN single point with band energies, 3 runs (8 atoms, 45 k-points): from 6 s (bands at 1 k-point) to 43 s (bands at 137 k-points) on 4 vCPUs (Intel Xeon), summing to 63 s.", "r²SCAN single point with band energies, 4 runs (8 atoms, 45 k-points): from 6 s (bands at 276 k-points) to 24 s (bands at 320 k-points) on 16 vCPUs, summing to 74 s.", "BoltzTraP2, band interpolation and Boltzmann transport (8 atoms, 3 bands, 686 irreducible k-points): 19 s on 4 vCPUs (AMD EPYC).", "Together these used 25 vCPU-minutes."]}}